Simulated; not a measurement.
{"formula": "C10H10FNO3S", "space_group": "P-1", "property": "band gap", "method": {"name": "HSE06, without phonons or spin–orbit coupling, but for the values that name the coupling", "program": "dft", "known_error": ""}, "notes": ["Coordinates of k are in the reciprocal axes of the conventional cell."], "structure": {"cell": {"a": 8.143, "b": 8.197, "c": 8.634, "alpha": 90.29, "beta": 117.3, "gamma": 97.72}, "sites": [["C", "2i", 0.0168, 0.2301, 0.4495], ["C", "2i", 0.0739, 0.0141, 0.2424], ["C", "2i", 0.1081, 0.9869, 0.7874], ["C", "2i", 0.134, 0.8768, 0.6806], ["C", "2i", 0.1963, 0.2349, 0.4706], ["C", "2i", 0.2242, 0.1228, 0.366], ["C", "2i", 0.2308, 0.7123, 0.5167], ["C", "2i", 0.2799, 0.4129, 0.1201], ["C", "2i", 0.302, 0.8442, 0.6743], ["C", "2i", 0.414, 0.726, 0.1056], ["H", "2i", 0.0492, 0.4056, 0.6491], ["H", "2i", 0.1735, 0.3048, 0.0577], ["H", "2i", 0.224, 0.0691, 0.8888], ["H", "2i", 0.2804, 0.4546, 0.2406], ["H", "2i", 0.312, 0.323, 0.5633], ["H", "2i", 0.362, 0.1227, 0.3764], ["H", "2i", 0.4052, 0.836, 0.0344], ["H", "2i", 0.4181, 0.3886, 0.1453], ["H", "2i", 0.4057, 0.755, 0.225], ["H", "2i", 0.4598, 0.3261, 0.8675], ["O", "2i", 0.2456, 0.5224, 0.8199], ["O", "2i", 0.3279, 0.6569, 0.4627], ["O", "2i", 0.4653, 0.8992, 0.7666], ["N", "2i", 0.0429, 0.6766, 0.4554], ["S", "2i", 0.2168, 0.5742, 0.9744], ["F", "2i", 0.1074, 0.9057, 0.1455]], "relaxed_in": "r²SCAN+rVV10", "starting_structure": "a measured one from the Crystallography Open Database"}, "values": {"band_gap_eV": 2.49, "gap_type": "direct", "valence_top_at": "zone-boundary point k = (0.5, 0, −0.5)", "conduction_bottom_at": "zone-boundary point k = (0.5, 0, −0.5)", "least_direct_gap_eV": 2.49, "band_gap_with_spin_orbit_eV": 2.49}, "ground_state": {"method": "r²SCAN+rVV10", "program": "dft", "energy_above_hull_meV_per_atom": 273, "band_gap_eV": 1.67, "magnetic_order": "none"}, "notes_on_the_results": {"notes": ["The valence bands are as high at the zone-boundary point k = (0, 0, 0.5), to within 0.01 eV.", "Spin–orbit coupling doesn't change the gap in r²SCAN on this structure, and so is taken not to change HSE06's.", "The remaining notes are on the crystal's structure and ground state.", "Its volume ends 5% smaller than in the measured structure from which it began. The calculation leaves out thermal and zero-point expansion."]}, "run_times": {"this_property": ["HSE06 single point with band energies (52 atoms, 3×3×3 k-mesh, bands at 7 k-points): 20 s on 32 vCPUs (AMD EPYC).", "r²SCAN single point, 2 runs (52 atoms): 7 s (3×3×3 k-mesh) and 40 s (96 k-points) on 16 vCPUs.", "r²SCAN single point with band energies, 2 runs (52 atoms, 3×3×3 k-mesh): 11 s (bands at 38 k-points) and 22 s (bands at 107 k-points) on 16 vCPUs (AMD EPYC).", "r²SCAN+SOC single point with band energies (52 atoms, 3×3×3 k-mesh, with a search for the band edges over many further k-points): 17 s on 16 vCPUs (AMD EPYC).", "Together these used 37 vCPU-minutes.", "Of these, the runs added for a study of the band edges with spin–orbit coupling (methods run: r²SCAN, r²SCAN+SOC) used 26 vCPU-minutes.", "A calculation may also rest on runs that weren't added for it."]}}